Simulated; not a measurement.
{"formula": "Lu", "space_group": "P6_3/mmc", "property": "relaxed structure and ground state", "method": {"name": "BLYP", "program": "dft", "in_general": "The crystal is relaxed with density functional theory in a plane-wave PAW code, using BLYP, a GGA functional, with spin. DFT starts from a learned potential's guess (PET-MAD or PET-OMat) where that lies near the starting structure, and from the starting structure too where the guess goes far. A few collinear magnetic orders are tried wherever a moment survives, and the relaxation keeps the starting symmetry unless such an order lowers it. All this is at 0 K, for perfectly ordered crystals, without zero-point energy, spin–orbit coupling, a Hubbard U or long-range dispersion forces."}, "structure": {"cell": {"a": 3.539, "c": 5.49}, "sites": [["Lu", "2c", "1/3", "2/3", 0.25]], "relaxed_in": "BLYP", "starting_structure": "a measured one from the Crystallography Open Database", "before_relaxation": {"space_group": "P6_3/mmc", "cell": {"a": 3.51, "c": 5.567}, "sites": [["Lu", "2c", "1/3", "2/3", 0.25]]}}, "values": {"volume_Å3_per_atom": 29.77, "density_g_per_cm3": 9.76, "formation_energy_eV_per_atom": 0.0, "band_gap_eV": 0.0, "magnetic_order": "none"}, "measured": ["Measured at an unlisted temperature: a = 3.510 Å and c = 5.567 Å (Harris and Raynor, Journal of the Less-Common Metals 17, 336, 1969; COD 1538083). The relaxed volume is 0.2% larger."], "notes_on_the_results": {"notes": ["Relaxed Lu: space group P6_3/mmc, 2 atoms in the primitive cell, 29.77 Å³ per atom, 9.76 g/cm³", "Neighbours: Lu has 12 Lu (6 at 3.42 and 6 at 3.54 Å) [anticuboctahedron].", "Formation energy: 0.000 eV per atom, from hcp Lu (space group P6_3/mmc).", "Magnetism: no moments. No lower state came from starting with parallel or opposed spins.", "Band gap (BLYP): none, so it is a metal. The density of states at the Fermi level, averaged over about 0.1 eV, is 1.74 per eV per atom."]}, "run_times": {"this_calculation": ["BLYP single point, 6 runs: from 2 s (2 atoms, 196 k-points, spin-polarised) to 74 s (4 atoms, 576 k-points, spin-polarised, light settings) on 4 vCPUs, summing to 2.1 min.", "BLYP relaxation, 2 runs (2 atoms): 11 s (2,025 k-points, 5 steps) and 13 s (4,332 k-points, 3 steps) on 4 vCPUs (AMD EPYC).", "BLYP single point with band energies (2 atoms, 847 k-points, bands at 300 k-points): 7 s on 4 vCPUs (AMD EPYC).", "Together these used 10 vCPU-minutes."]}}